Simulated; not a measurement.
{"formula": "CaFeO2", "space_group": "P-42_1m", "property": "magnetic ordering temperature, exchange couplings and magnons", "method": {"name": "r²SCAN linear response, with a classical Monte Carlo", "program": "The DFT code and UppASD 6.0.2"}, "notes": ["The spins are turned slightly, with all the electrons free to relax, and the energy is mapped on E = −Σ J e·e over pairs of unit vectors, so a positive J favours parallel spins.", "The magnons are from linear spin-wave theory without anisotropy.", "The response leaves out the U with which the crystal was relaxed.", "The Curie–Weiss temperature is much rougher than an ordering temperature, and can have the wrong sign where couplings compete.", "A coupling's neighbours are the number of such pairs that an atom of its first site has, on average.", "With the same couplings, quantum spins S would have mean-field and Curie–Weiss temperatures (S + 1)/S times as large as these classical ones.", "The remaining notes are on the crystal's structure and ground state.", "In our tests on oxides, the gap in r²SCAN with a U missed measured ones by 0.5 eV on average, and was about as often too wide as too narrow.", "r²SCAN+U can choose the wrong magnetic order, or give one to a crystal that really has none."], "caution": "The crystal's structure or ground state is in some doubt; see the notes after the results.", "values": {"neel_temperature_K": 379, "mean_field_temperature_K": 546, "curie_weiss_temperature_K": -502, "model_keeps_the_order": true, "magnon_bandwidth_meV": 74, "fastest_magnon_speed_km_per_s": 29, "slowest_magnon_speed_km_per_s": 14, "mean_spins_with_what_they_induce_μB": {"Fe": 3.86}, "chief_couplings": [{"pair": "Fe–Fe", "distance_Å": 3.38, "neighbours": 2, "spins": "opposed", "J_meV": -7.0}, {"pair": "Fe–Fe", "distance_Å": 3.89, "neighbours": 4, "spins": "opposed", "J_meV": -30.1}, {"pair": "Fe–Fe", "distance_Å": 5.16, "neighbours": 8, "spins": "parallel", "J_meV": 0.7}]}, "structure": {"cell": {"a": 5.507, "c": 3.379}, "sites": [["Ca", "2c", 0, 0.5, 0.4164], ["Fe", "2a", 0, 0, 0], ["O", "4e", 0.222, 0.722, 0.8883]], "relaxed_in": "r²SCAN+U (U = 2.5 eV on Fe)", "starting_structure": "a calculated one from the Materials Project"}, "measured": ["The measured magnetic order is antiferromagnetic, in a G-type pattern (quoted by Hung et al., Scientific Reports, 2020).", "The measured Néel temperature is 420 K (quoted by Hung et al., Scientific Reports, 2020).", "A real order can be non-collinear, or repeat over a longer distance than any of the few arrangements that are calculated."], "ground_state": {"method": "r²SCAN+U", "program": "dft", "energy_above_hull_meV_per_atom": 35, "magnetic_order": "antiferromagnetic"}, "notes_on_the_results": {"notes": ["In this calculation it is an insulator.", "All of one atom's couplings add up to: Fe +141 meV. In such a sum each counts as positive where it favours this order. The model fades them out between 7 and 14 Å, and each sum is of the faded ones, though the chief couplings are given whole. In the model, parallel spins lie 136 meV per spin above this order, with the structure held.", "In the model this order is stable against every small turn, so no spiral, canting or other order lies lower.", "The response is on a k-mesh of 108 points, with a smearing of 0.05 eV.", "For Cr, Mn, Fe and Ni, r²SCAN's couplings are usually too strong (judging by Alaei et al., arXiv:2504.15764). Classical spins order too low, which partly hides that in the temperature.", "The remaining notes are on the crystal's structure and ground state.", "The lowest calculated mixture of competing phases rests on the fitted energy of Fe, with which that metal's compounds are usually off by 0.1 eV for each of its atoms, and seldom by over 0.3. Alloys and other metal-rich compounds of Fe are left out in r²SCAN+U, and one of them might lower the mixture."]}, "run_times": {"this_property": ["r²SCAN single point (16 atoms, 72 k-points, spin-polarised, light settings): 35 s on 4 vCPUs (AMD EPYC).", "r²SCAN single point with exchange couplings (16 atoms, 108 k-points, spin-polarised): 2.8 min on 16 vCPUs (Intel Xeon).", "UppASD, classical Heisenberg Monte Carlo temperature scan with the model's ground state and spin waves (4 spins and 424 couplings per cell, supercells of some thousands of spins): 1.9 min on 2 vCPUs (AMD EPYC).", "Together these used 50 vCPU-minutes."]}}